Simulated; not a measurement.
{"formula": "Ta4Ir5Zn", "space_group": "P4/mmm", "property": "plasma frequency and Fermi velocity", "method": {"name": "r²SCAN", "program": "The DFT code and BoltzTraP2 26.3.1", "known_error": "In our tests on 28 metals, its plasma frequencies missed the measured ones by 13% in the median and were mostly too high, most of all in the magnets Fe and FeSn, at 1.7 and 2.6 times the measured."}, "notes": ["BoltzTraP2 interpolated the bands from 364 irreducible k-points. The sums over the Fermi surface are at 300 K, without spin–orbit coupling. The plasma frequency is Drude's, unscreened. All electrons are taken to have one mean free path λ, which isn't calculated. Correlations that make electrons heavier are left out."], "structure": {"cell": {"a": 2.894, "c": 18.404}, "sites": [["Ta", "2g", 0, 0, 0.1034], ["Ta", "2g", 0, 0, 0.3113], ["Ir", "1c", 0.5, 0.5, 0], ["Ir", "2h", 0.5, 0.5, 0.2071], ["Ir", "2h", 0.5, 0.5, 0.4088], ["Zn", "1b", 0, 0, 0.5]], "relaxed_in": "r²SCAN", "starting_structure": "a calculated one from the Alexandria database"}, "values": {"plasma_frequency_eV": 6.48, "rms_fermi_velocity_1e5_m_per_s": 5.81, "resistivity_times_mean_free_path_1e-16_ohm_m2": 7.52, "lowest_plasma_frequency_eV": 5.35, "highest_plasma_frequency_eV": 6.98, "resistivity_times_mean_free_path_along_best_axis_1e-16_ohm_m2": 6.3, "resistivity_times_mean_free_path_along_worst_axis_1e-16_ohm_m2": 12.3}, "ground_state": {"method": "r²SCAN", "program": "dft", "energy_above_hull_meV_per_atom": 54, "magnetic_order": "none"}, "notes_on_the_results": {"notes": ["The plasma frequency is 6.98 eV in the ab plane and 5.35 along c, with a root mean square of 6.48. On their own k-mesh, these sums have 0.73 states per eV and atom at the Fermi level.", "The resistivity times λ is 6.30 × 10⁻¹⁶ Ω m² in the ab plane and 12.3 along c, with a harmonic mean of 7.52."]}, "run_times": {"this_property": ["r²SCAN single point with band energies (10 atoms, 392 k-points, bands at 63 k-points): 20 s on 4 vCPUs (AMD EPYC).", "r²SCAN single point with band energies, 4 runs (10 atoms, 392 k-points): from 9 s (bands at 161 k-points) to 19 s (bands at 320 k-points) on 16 vCPUs (AMD EPYC), summing to 64 s.", "BoltzTraP2, band interpolation and Boltzmann transport, 3 runs (10 atoms): from 16 s (13 bands, 63 irreducible k-points) to 16 s (16 bands, 364 irreducible k-points) on 4 vCPUs (AMD EPYC), summing to 48 s.", "Together these used 22 vCPU-minutes."]}}